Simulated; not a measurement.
{"formula": "MgCd(AsO4)F", "space_group": "C2/c", "property": "Bader charges", "method": {"name": "r²SCAN, with Bader's analysis of the density", "program": "our DFT code", "known_error": "In our tests on over 100 crystals, our DFT code's and VASP's mean charges of an element differed by 0.01 e in the median, and by about 0.3 e at most, in perchlorates, where our DFT code's match a calculation with all the electrons."}, "notes": ["A Bader charge is not an oxidation state: in a salt it's usually smaller, and in an alloy it also counts how the atoms share the space.", "Our own script averages the atoms' charges, and gives any maximum of the density on a bond between two like atoms of a non-metal or metalloid to those atoms.", "The remaining notes are on the crystal's structure and ground state.", "The gap in r²SCAN is typically 20 to 30% too narrow, by our tests."], "structure": {"cell": {"a": 6.608, "b": 8.859, "c": 7.118, "beta": 113.64}, "sites": [["Mg", "4a", 0, 0, 0], ["Cd", "4e", 0, 0.3354, 0.25], ["As", "4e", 0, 0.6786, 0.25], ["O", "8f", 0.1197, 0.2133, 0.6261], ["O", "8f", 0.1777, 0.4399, 0.9243], ["F", "4e", 0, 0.0834, 0.25]], "relaxed_in": "r²SCAN", "starting_structure": "a calculated one from the Open Quantum Materials Database"}, "values": {"mean_charges_e": {"Mg": 1.78, "Cd": 1.43, "As": 2.82, "O": -1.29, "F": -0.86}, "mean_basin_volumes_Å3": {"Mg": 4.5, "Cd": 14.6, "As": 7.5, "O": 14.1, "F": 12.6}}, "ground_state": {"method": "r²SCAN", "program": "our DFT code", "energy_above_hull_meV_per_atom": 0, "magnetic_order": "none"}, "run_times": {"this_property": ["Our DFT code, r²SCAN single point with Bader charges (16 atoms, 245 k-points): 7 s on 16 vCPUs (AMD EPYC)."]}}